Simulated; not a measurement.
{"formula": "Y10Ge3Te3", "space_group": "P-62m", "property": "electric field gradients and quadrupole couplings", "method": {"name": "r²SCAN", "program": "dft", "known_error": "In our tests on 74 crystals, none a known magnet or with a U, 83 quadrupole couplings lay typically 10% from the measured ones, but small ones can be far off, and in four salts with nearly degenerate d orbitals Fe's Mössbauer splittings were mostly 1.6 to 3 times too large."}, "notes": ["The gradients are for atoms at rest. Vzz is the tensor's principal value of largest size. A coupling is the size of eQVzz/h, for the isotope's tabulated quadrupole moment Q (Stone, IAEA, INDC(NDS)-0833, 2021). A site's number counts its element's sites in the structure's order.", "Spin–orbit coupling is left out, which can move the gradients at and beside Te. In our tests it moved some heavy elements' by next to nothing, and Bi's in Bi₂Se₃ by over half.", "The gradients are those of the magnetic state, whose order, uneven filling of the orbitals or slight distortion can give a site a gradient or an asymmetry that the structure's symmetry forbids. Where it makes a site's atoms differ, the largest is given. An NQR line leaves out the hyperfine field of that order, which would split it."], "caution": "Some of these results are doubtful; see the notes after them.", "structure": {"cell": {"a": 8.786, "c": 6.249}, "sites": [["Y", "3f", 0.2482, 0, 0], ["Y", "3g", 0.7508, 0, 0.5], ["Y", "4h", "1/3", "2/3", 0.2425], ["Ge", "3f", 0.6146, 0, 0], ["Te", "3g", 0.3896, 0, 0.5]], "relaxed_in": "r²SCAN", "starting_structure": "a guess, made by putting other elements into a known structure and scaling its cell"}, "values": {"sites": {"Y1": {"Vzz_1e21_V_per_m2": -8.3, "asymmetry": 0.88}, "Y2": {"Vzz_1e21_V_per_m2": -1.83, "asymmetry": 0.09}, "Y3": {"Vzz_1e21_V_per_m2": 4.4, "asymmetry": 0.0}, "Ge": {"Vzz_1e21_V_per_m2": 5.29, "asymmetry": 0.35, "Vzz_axis": "along c", "isotope": "73Ge", "quadrupole_coupling_size_MHz": 25.1, "highest_NQR_line_MHz": 4.14}, "Te": {"Vzz_1e21_V_per_m2": 3.31, "asymmetry": 0.7}}}, "ground_state": {"method": "r²SCAN", "program": "dft", "energy_above_hull_meV_per_atom": 78, "magnetic_order": "ferromagnetic"}, "notes_on_the_results": {"notes": ["By Löwdin's projections, Ge's p orbital along the axis of Vzz holds 1.08 electrons, and the two across it 1.14 each on average. These counts move charge from anions to cations, so they compare only between sites with like neighbours, and to about 0.03 electron. In our tests an imbalance of under 0.2 electron followed the gradient poorly.", "At Y1, Y2, Y3 and Te, a coarser mesh of k-points may change the gradient by up to a quarter, or by 0.04 × 10²¹ V/m² where it is small.", "Where the asymmetry is near 1, Vzz's sign and axis say little.", "The remaining notes are on the crystal's structure and ground state.", "DFT often gives a metal weak moments that the real one lacks, so this one's may not be real."]}, "run_times": {"this_property": ["r²SCAN single point with electric field gradients, 2 runs (16 atoms, spin-polarised): 91 s (288 k-points) and 3.0 min (640 k-points) on 16 vCPUs (Intel Xeon).", "r²SCAN single point (16 atoms, 288 k-points, spin-polarised): 2.9 min on 16 vCPUs (Intel Xeon).", "Together these used 2.0 vCPU-hours."]}}